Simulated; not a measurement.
{"formula": "BeO", "crystal": "BeO", "space_group": "P6_3mc", "property": "how much a point defect lowers the lattice thermal conductivity", "of": {"defect": "As on O's site", "site": "2b (0.3333, 0.6667, 0.3779)", "charge": -1, "unpaired_electrons": 0, "guest's_distance_from_that_site_in_r²SCAN_Å": 0.01, "masses_amu": {"As": 74.9, "O": 16.0}, "1e20_per_cm3_as_percent_of_the_atoms": 0.069}, "series": ["Defects on O's site in BeO, at a charge of −1, as scatterers of heat", "As on O's site in BeO, at each charge, as a scatterer of heat", "As on O's site in different crystals, at a charge of −1, as a scatterer of heat"], "method": {"programs": "VASP 6.6.1 for the forces, phono3py 4.13 for three-phonon scattering and the Boltzmann equation, FourPhonon 1.3 for four-phonon scattering, and our own scripts for the sum over the three lowest branches, isotope scattering (by Tamura's formula), relaxations, force constants and T-matrix", "steps": ["The defect's spin and starting structure were taken from a separate search of ours in VASP, among several structures. By that search's energies in r²SCAN, set against HSE06's band edges, this is its stable charge for Fermi levels from 4.82 to 9.56 eV above the valence-band top, in a gap of 9.56 eV.", "It was relaxed in r²SCAN in supercells of 72 and 192 sites, and from r²SCAN's structure in HSE06 and in PBEsol in 72, each at that method's own lattice constants, in a uniform background charge. Since one k-point can distort a defect in the small supercell, r²SCAN relaxed it there with 3 symmetric ones, and the force that one alone then leaves was taken out of the other two methods' relaxations. Its distances and stretching constants are given for the large supercell in r²SCAN, and for the small one in the other two.", "In each of those, force constants were calculated for the guest and its first neighbours, and for any far-moved or spin-bearing atoms and their neighbours, by moves of ±0.02 Å, with symmetry used for equivalent atoms. In r²SCAN's small supercell that was done for the nearest 18 atoms, out to about the second neighbours, and every method takes the outer ones' part from there. HSE06 and PBEsol take the change from the small supercell to the large one from r²SCAN. Further out, to about 7 Å, the change in the force constants comes from the defect's strain and the pure crystal's third-order constants.", "Each phonon's rate of scattering is the T-matrix's, which holds to all orders for one defect in an endless crystal (after Mingo and others, 2010). It's averaged over the defect's orientations, multiplied by the concentration, and added to the phonon's other rates. A rate that is given for a frequency is a weighted mean over the phonons within about 12% of it, each scaled to it as the fourth power (or within about 20% and as the square, for the pure crystal's). So near a sharp resonance it can be far from the rate at that very frequency. Mass and bonds interfere, so their separate parts don't add up to the whole. A resonance here is a frequency at which one scattering channel's phase shift rises through an odd multiple of π/2, where that channel scatters as strongly as it can. It may be sharp or very broad, and is counted only if the shift goes on by at least 0.1π before it falls back. The shifts are found with the crystal's spectrum smoothed over about 0.2% of its highest frequency, so a resonance that needs a sharper feature of that spectrum, such as a flat band's edge, isn't counted. In 200 tests on coarser grids of frequencies and wavevectors, 96% gave the same result within 3%. In the others the lowest resonance moved by up to 60%, or was found on only one grid.", "The pure crystal was relaxed in each method, at 0 K and with no thermal expansion. HSE06's was relaxed in r²SCAN with the hybrid's change in the forces and stress added, as found in a supercell of 72 atoms.", "Its harmonic force constants come from moving each atom by ±0.02 Å, in r²SCAN in a supercell of 192 atoms. HSE06's and PBEsol's are those, plus the method's own difference from r²SCAN in 72 atoms. Each supercell has one k-point, away from Γ, and a cutoff of 420 eV. The dipoles' long-range part has VASP's Born charges in PBEsol, and the electronic permittivity in r²SCAN from our DFT code. It's multiplied by 0.97 in HSE06 and 0.87 in PBEsol, as fitted to their distant force constants.", "Its third- and fourth-order constants were fitted to the forces in small, randomly shaken supercells, in r²SCAN and in PBEsol. HSE06 has no fit of its own. It takes r²SCAN's, with the third order multiplied by 1.06, the ratio of the two methods' cubic forces in one shaken supercell.", "The conductivity is the lattice's alone, with three-phonon, four-phonon and natural isotope scattering, and is a mean over directions unless one is named. Relaxation times were summed over a mesh of 10,625 wavevectors, except in the three lowest branches, which our own script summed over 6,000 distinct ones that crowd towards Γ. There the three- and four-phonon rates are interpolated, with the three-phonon ones near Γ calculated on meshes two and four times as fine. For longer waves than were calculated, both are taken to fall as the square of the frequency. What the full solution of the Boltzmann equation adds to the relaxation times' result was taken from a mesh of 2,025 wavevectors, and the tunnelling between branches was added."], "known_error": "This method missed our pass mark against measurements at 300 K. For 11 impurities that give few free carriers, r²SCAN's added thermal resistivity is typically off by a factor of 1.6, either way, where the mark was 1.5. The worst three are off by 2.5 to 3, and the conductivity itself typically by 22%. Of 21 pairs of their samples that differ clearly, 15 are in the right order. A twelfth impurity gave no result. No oxide is in that check. It's much worse for dopants that give free carriers. For five in Si, 3C-SiC and GaN, the measured added resistivity is typically four times r²SCAN's, and can be far more, probably because the carriers' own scattering is left out. So these values aren't those of a crystal with that many free carriers. The change in the force constants is cut off beyond the nearest atoms, in every method alike. Against r²SCAN's own forces for a frozen sound wave, on ten dopants, that put the bonds' part of the scattering off by about 10% in the middle of the acoustic band, and by a typical factor of 1.5 (2.7 at worst) at the lowest frequencies tested, either way. Against published calculations of 12 defects, r²SCAN's added resistivity is within 40% for nine. For three shallow dopants it's about two to four times smaller than theirs, which we haven't explained."}, "results": {"r²SCAN": {"mean_conductivity_at_300_K_without_free_carriers_W_per_m_K": {"pure": 348, "1e17 per cm³": 347, "1e18 per cm³": 339, "1e19 per cm³": 283, "1e20 per cm³": 128, "1e21 per cm³": 32.6}, "defects_per_cm3_that_lower_it_by": {"a tenth": 4.6e+18, "half": 5.2e+19}, "with_1e20_defects_per_cm3": {"fall_at_300_K_percent": 63, "added_thermal_resistivity_at_300_K_m_K_per_kW": 4.9, "conductivity_at_300_K_with_part_of_the_scattering_W_per_m_K": {"the change of mass alone": 177, "the change of the bonds alone": 174}, "other_conductivities_W_per_m_K": {"across c, at 300 K": {"pure": 346, "with_defects": 124}, "along c, at 300 K": {"pure": 353, "with_defects": 136}, "at 200 K": {"pure": 692, "with_defects": 160}, "at 400 K": {"pure": 228, "with_defects": 109}, "at 600 K": {"pure": 131, "with_defects": 81.7}, "with boundaries that limit free paths to 20 nm, at 300 K": {"pure": 55.0, "with_defects": 39.0}, "with boundaries that limit free paths to 100 nm, at 300 K": {"pure": 155, "with_defects": 74.1}, "with boundaries that limit free paths to 1000 nm, at 300 K": {"pure": 291, "with_defects": 106}}, "below_which_half_of_the_heat_is_carried_by_relaxation_times_at_300_K": {"frequency_THz": {"pure": 11}, "free_path_nm": {"pure": 87}}, "mean_scattering_rates_of_phonons_at_300_K_per_ns": {"3 THz": {"by_the_defects": 6.2, "by_their_mass_alone": 3.2, "by_their_bonds_alone": 0.85, "in_the_pure_crystal": 11}, "4 THz": {"by_the_defects": 47, "by_their_mass_alone": 16, "by_their_bonds_alone": 3.1, "in_the_pure_crystal": 22}, "6 THz": {"by_the_defects": 340, "by_their_mass_alone": 280, "by_their_bonds_alone": 22, "in_the_pure_crystal": 56}, "8 THz": {"by_the_defects": 130, "by_their_mass_alone": 150, "by_their_bonds_alone": 120, "in_the_pure_crystal": 85}, "12 THz": {"by_the_defects": 140, "by_their_mass_alone": 54, "by_their_bonds_alone": 130, "in_the_pure_crystal": 73}, "16 THz": {"by_the_defects": 170, "by_their_mass_alone": 77, "by_their_bonds_alone": 120, "in_the_pure_crystal": 89}}}, "lowest_resonance": {"frequency_THz": 5.4}, "the_guest's_neighbours": [{"to": "3 Be", "distance_Å": 1.96, "stretching_constant_eV_per_Å2": 15.0}, {"to": "1 Be", "distance_Å": 1.98, "stretching_constant_eV_per_Å2": 13.4}], "O's_neighbours_in_the_pure_crystal": [{"to": "3 Be", "distance_Å": 1.64, "stretching_constant_eV_per_Å2": 5.0}, {"to": "1 Be", "distance_Å": 1.65, "stretching_constant_eV_per_Å2": 4.6}], "principal_stiffnesses_against_moving_that_atom_alone_eV_per_Å2": {"As": [29.6, 29.6, 29.6], "O in the pure crystal": [20.6, 20.6, 20.6]}}, "HSE06": {"mean_conductivity_at_300_K_without_free_carriers_W_per_m_K": {"pure": 377, "1e17 per cm³": 376, "1e18 per cm³": 367, "1e19 per cm³": 304, "1e20 per cm³": 136, "1e21 per cm³": 35.0}, "defects_per_cm3_that_lower_it_by": {"a tenth": 4.3e+18, "half": 5e+19}, "with_1e20_defects_per_cm3": {"fall_at_300_K_percent": 64, "added_thermal_resistivity_at_300_K_m_K_per_kW": 4.7, "conductivity_at_300_K_with_part_of_the_scattering_W_per_m_K": {"the change of mass alone": 188, "the change of the bonds alone": 185}, "other_conductivities_W_per_m_K": {"across c, at 300 K": {"pure": 374, "with_defects": 131}, "along c, at 300 K": {"pure": 385, "with_defects": 145}, "at 200 K": {"pure": 749, "with_defects": 170}, "at 400 K": {"pure": 249, "with_defects": 116}, "at 600 K": {"pure": 146, "with_defects": 88.6}, "with boundaries that limit free paths to 20 nm, at 300 K": {"pure": 56.8, "with_defects": 40.2}, "with boundaries that limit free paths to 100 nm, at 300 K": {"pure": 162, "with_defects": 77.0}, "with boundaries that limit free paths to 1000 nm, at 300 K": {"pure": 312, "with_defects": 110}}, "below_which_half_of_the_heat_is_carried_by_relaxation_times_at_300_K": {"frequency_THz": {"pure": 11}, "free_path_nm": {"pure": 92}}, "mean_scattering_rates_of_phonons_at_300_K_per_ns": {"3 THz": {"by_the_defects": 6.2, "by_their_mass_alone": 3.1, "by_their_bonds_alone": 0.9, "in_the_pure_crystal": 12}, "4 THz": {"by_the_defects": 48, "by_their_mass_alone": 15, "by_their_bonds_alone": 3.2, "in_the_pure_crystal": 22}, "6 THz": {"by_the_defects": 340, "by_their_mass_alone": 270, "by_their_bonds_alone": 23, "in_the_pure_crystal": 51}, "8 THz": {"by_the_defects": 120, "by_their_mass_alone": 160, "by_their_bonds_alone": 110, "in_the_pure_crystal": 75}, "12 THz": {"by_the_defects": 150, "by_their_mass_alone": 54, "by_their_bonds_alone": 140, "in_the_pure_crystal": 73}, "16 THz": {"by_the_defects": 160, "by_their_mass_alone": 75, "by_their_bonds_alone": 120, "in_the_pure_crystal": 85}}}, "lowest_resonance": {"frequency_THz": 5.4}, "the_guest's_neighbours": [{"to": "3 Be", "distance_Å": 1.94, "stretching_constant_eV_per_Å2": 16.4}, {"to": "1 Be", "distance_Å": 1.97, "stretching_constant_eV_per_Å2": 13.7}], "O's_neighbours_in_the_pure_crystal": [{"to": "3 Be", "distance_Å": 1.64, "stretching_constant_eV_per_Å2": 5.5}, {"to": "1 Be", "distance_Å": 1.65, "stretching_constant_eV_per_Å2": 5.1}], "principal_stiffnesses_against_moving_that_atom_alone_eV_per_Å2": {"As": [29.8, 29.8, 29.9], "O in the pure crystal": [21.4, 21.4, 21.4]}}, "PBEsol": {"mean_conductivity_at_300_K_without_free_carriers_W_per_m_K": {"pure": 366, "1e17 per cm³": 365, "1e18 per cm³": 357, "1e19 per cm³": 297, "1e20 per cm³": 136, "1e21 per cm³": 35.9}, "defects_per_cm3_that_lower_it_by": {"a tenth": 4.4e+18, "half": 5.3e+19}, "with_1e20_defects_per_cm3": {"fall_at_300_K_percent": 63, "added_thermal_resistivity_at_300_K_m_K_per_kW": 4.6, "conductivity_at_300_K_with_part_of_the_scattering_W_per_m_K": {"the change of mass alone": 184, "the change of the bonds alone": 184}, "other_conductivities_W_per_m_K": {"across c, at 300 K": {"pure": 362, "with_defects": 131}, "along c, at 300 K": {"pure": 376, "with_defects": 147}, "at 200 K": {"pure": 738, "with_defects": 172}, "at 400 K": {"pure": 241, "with_defects": 115}, "at 600 K": {"pure": 140, "with_defects": 86.4}, "with boundaries that limit free paths to 20 nm, at 300 K": {"pure": 55.7, "with_defects": 39.8}, "with boundaries that limit free paths to 100 nm, at 300 K": {"pure": 158, "with_defects": 76.3}, "with boundaries that limit free paths to 1000 nm, at 300 K": {"pure": 301, "with_defects": 109}}, "below_which_half_of_the_heat_is_carried_by_relaxation_times_at_300_K": {"frequency_THz": {"pure": 10}, "free_path_nm": {"pure": 91}}, "mean_scattering_rates_of_phonons_at_300_K_per_ns": {"3 THz": {"by_the_defects": 7.7, "by_their_mass_alone": 3.6, "by_their_bonds_alone": 0.94, "in_the_pure_crystal": 12}, "4 THz": {"by_the_defects": 71, "by_their_mass_alone": 19, "by_their_bonds_alone": 3.5, "in_the_pure_crystal": 22}, "6 THz": {"by_the_defects": 230, "by_their_mass_alone": 300, "by_their_bonds_alone": 31, "in_the_pure_crystal": 49}, "8 THz": {"by_the_defects": 140, "by_their_mass_alone": 130, "by_their_bonds_alone": 110, "in_the_pure_crystal": 70}, "12 THz": {"by_the_defects": 140, "by_their_mass_alone": 56, "by_their_bonds_alone": 130, "in_the_pure_crystal": 74}, "16 THz": {"by_the_defects": 160, "by_their_mass_alone": 77, "by_their_bonds_alone": 110, "in_the_pure_crystal": 94}}}, "lowest_resonance": {"frequency_THz": 5.1}, "the_guest's_neighbours": [{"to": "3 Be", "distance_Å": 1.95, "stretching_constant_eV_per_Å2": 15.5}, {"to": "1 Be", "distance_Å": 1.98, "stretching_constant_eV_per_Å2": 12.9}], "O's_neighbours_in_the_pure_crystal": [{"to": "3 Be", "distance_Å": 1.65, "stretching_constant_eV_per_Å2": 5.6}, {"to": "1 Be", "distance_Å": 1.65, "stretching_constant_eV_per_Å2": 5.1}], "principal_stiffnesses_against_moving_that_atom_alone_eV_per_Å2": {"As": [27.5, 27.5, 27.7], "O in the pure crystal": [20.1, 20.1, 20.2]}}}, "agreement": "At 300 K, 1e20 of these defects per cm³ lower the mean conductivity by 63% in r²SCAN, 64% in HSE06 and 63% in PBEsol. So the methods agree closely on the added resistivity, whose largest value is 1.07 times the smallest. Beside that of the O that it replaces, the guest's mean stiffness is 44% higher in r²SCAN, 39% higher in HSE06 and 37% higher in PBEsol. In every method the changes of mass and of the bonds scatter about equally. The lowest resonance is at 5.4 THz in r²SCAN, 5.4 THz in HSE06 and 5.1 THz in PBEsol.", "structure": {"host": {"cell_in_Å": {"r²SCAN": {"a": 2.693, "c": 4.374}, "HSE06": {"a": 2.684, "c": 4.36}, "PBEsol": {"a": 2.694, "c": 4.376}}, "sites_in_r²SCAN": [["Be", "2b", 0.3333, 0.6667, 0.0001], ["O", "2b", 0.3333, 0.6667, 0.3779]], "starting_structure": "a measured one from the Crystallography Open Database"}, "the_guest's_place_in_r²SCAN_as_fractions_of_the_cell": [0.333, 0.667, 0.376], "nearby_atoms_in_r²SCAN_in_Å_from_the_guest_with_x_along_a_and_y_in_the_plane_of_a_and_b": [["As", 0.0, 0.0, 0.0], ["Be", 1.6, -0.92, 0.65], ["Be", 0.0, 1.84, 0.65], ["Be", -1.6, -0.92, 0.65], ["Be", 0.0, 0.0, -1.98], ["Be", 0.0, 0.0, 2.58], ["O", -1.39, 2.45, 0.01], ["O", 1.43, -2.43, 0.01], ["O", 2.82, -0.02, 0.01], ["O", 1.39, 2.45, 0.01], ["O", -2.82, -0.02, 0.01], ["O", -1.43, -2.43, 0.01], ["O", 1.44, -0.83, 2.3], ["O", 1.41, -0.81, -2.32], ["O", 0.0, 1.67, 2.3], ["O", 0.0, 1.63, -2.32], ["O", -1.44, -0.83, 2.3], ["O", -1.41, -0.81, -2.32]]}, "notes": {"on all the methods": ["These values are for this defect alone, spread at random, with no clusters or precipitates. The higher concentrations may be far more than the crystal can dissolve.", "A charged defect comes with free carriers or with other defects that balance its charge, and their own scattering is left out, as is any heat that carriers conduct. For a shallow dopant, the free carriers can scatter more than the dopant does.", "The charge's pull on the ions is included only within the supercell. In 16 tests in r²SCAN, carrying it on to 11 Å by Coulomb's law typically raised the added resistivity by about 10% (from −4 to +21%), so it's probably a little low here, unless other charges screen that pull. The rates at the lowest frequencies typically rose by half, and at most nearly threefold, while some others fell. In 56 more tests it moved the lowest resonance by over 10% in about a tenth, and at most by a factor of two.", "Spin–orbit coupling is left out.", "In r²SCAN, the added resistivity at 1e20 per cm³ changes by 1.2% without the finest mesh of wavevectors, by relaxation times, and by 19% if the second neighbours' own force constants come from the strain alone. So the change in the bonds reaches far, and some of it probably lies beyond the atoms that were moved.", "The pure crystal's own force constants and scattering rates were calculated once beforehand, in 112 core-hours, which the runs below leave out.", "VASP prints its BRMIX warning once in a charged cell's first, rough run, since that starts from neutral atoms' density. That one is harmless."]}, "run_times": ["r²SCAN relaxation in VASP (72 atoms): 406 s on 32 vCPUs (AMD EPYC).", "r²SCAN relaxation in VASP, 2 runs (72 to 192 atoms): 50 to 990 s each on 16 vCPUs (AMD EPYC, Intel Xeon).", "r²SCAN force constants in VASP, 3 runs (72 to 192 atoms): 886 to 2,018 s each on 16 vCPUs (AMD EPYC).", "the change in the force constants, and the supercell's stability, 4 runs: 1 to 2 s each on 4 vCPUs (AMD EPYC, Intel Xeon).", "the T-matrix, and the Boltzmann equation in phono3py, 3 runs: 202 to 289 s each on 16 vCPUs (AMD EPYC, Intel Xeon).", "the scattering's phase shifts, for any resonances, 3 runs: 65 to 104 s each on 16 vCPUs (AMD EPYC, Intel Xeon).", "HSE06 relaxation in VASP (72 atoms): 215 s on 16 vCPUs (AMD EPYC).", "HSE06 force constants in VASP (72 atoms): 1,016 s on 16 vCPUs (AMD EPYC).", "PBEsol relaxation in VASP (72 atoms): 72 s on 16 vCPUs (Intel Xeon).", "PBEsol force constants in VASP (72 atoms): 363 s on 16 vCPUs (AMD EPYC)."]}